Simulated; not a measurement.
{"formula": "Zr4NbRu5", "space_group": "P4/mmm", "property": "Mössbauer parameters", "of": {"nucleus": "99Ru"}, "method": {"name": "r²SCAN", "program": "dft", "known_error": "In our tests its isomer shifts missed 11 measured ones by 0.06 mm/s on average, of a range of 1.9."}, "notes": ["The parameters are for atoms at rest. Velocities are for the γ ray of 89.4 keV. The coupling is eQVzz, for the excited level's tabulated quadrupole moment Q of +231 mb (Stone, IAEA, INDC(NDS)-0833, 2021). A site's number counts its element's sites in the structure's order.", "The hyperfine field rests on the calculated magnetic order, leaves out its orbital and dipolar parts, which can be as large, and isn't given as a value. In our tests on two oxides, with parallel spins, it was 0.9 and 2.9 times the measured one.", "The isomer shift is against Ru metal, from the density at the nucleus by a straight line that is fitted to the measured shifts of 11 sites. Four of those are complex ions, which we calculated in salts of our own choice. We haven't compared this nucleus's calculated couplings with measured ones.", "The gradients are those of the magnetic state, whose order, uneven filling of the orbitals or slight distortion can give a site a gradient or an asymmetry that the structure's symmetry forbids."], "caution": "The crystal's structure or ground state is in some doubt; see the notes after the results.", "structure": {"cell": {"a": 3.238, "c": 16.173}, "sites": [["Zr", "2g", 0, 0, 0.1975], ["Zr", "2g", 0, 0, 0.3991], ["Nb", "1a", 0, 0, 0], ["Ru", "1d", 0.5, 0.5, 0.5], ["Ru", "2h", 0.5, 0.5, 0.0949], ["Ru", "2h", 0.5, 0.5, 0.2976]], "relaxed_in": "r²SCAN", "starting_structure": "a calculated one from the Alexandria database"}, "values": {"sites": {"Ru1": {"isomer_shift_mm_per_s": -0.04, "quadrupole_coupling_mm_per_s": 0.1, "Vzz_1e21_V_per_m2": 1.28, "asymmetry": 0, "Vzz_axis": "along c", "contact_hyperfine_field_T": null}, "Ru2": {"isomer_shift_mm_per_s": -0.03, "quadrupole_coupling_mm_per_s": -0.21, "Vzz_1e21_V_per_m2": -2.75, "asymmetry": 0, "Vzz_axis": "along c (towards a neighbouring Ru)", "contact_hyperfine_field_T": null}, "Ru3": {"isomer_shift_mm_per_s": -0.04, "quadrupole_coupling_mm_per_s": 0.12, "Vzz_1e21_V_per_m2": 1.6, "asymmetry": 0, "Vzz_axis": "along c", "contact_hyperfine_field_T": null}}, "mean_isomer_shift_mm_per_s": -0.03}, "ground_state": {"method": "r²SCAN", "program": "dft", "energy_above_hull_meV_per_atom": 23, "magnetic_order": "ferromagnetic", "kind_of_order_is_decided_in_this_method": false}, "notes_on_the_results": {"notes": ["At Ru1, a coarser mesh of k-points changes the quadrupole coupling by 0.01 mm/s.", "At Ru1 the calculation gives a contact hyperfine field of −0.4 T, counted as positive along the crystal's net spin moment.", "At Ru2 the calculation gives a contact hyperfine field of −0.6 T, counted as positive along the crystal's net spin moment.", "At Ru3, a coarser mesh of k-points changes the quadrupole coupling by 0.01 mm/s.", "At Ru3 the calculation gives a contact hyperfine field of −0.3 T, counted as positive along the crystal's net spin moment.", "By Löwdin's projections, Ru1's d orbitals hold 7.43 electrons, and dxy + dx²−y² − (dxz + dyz)/2 − dz² is 0.00, with z along the axis of Vzz; Ru2's d orbitals hold 7.37 electrons, and dxy + dx²−y² − (dxz + dyz)/2 − dz² is −0.01, with z along the axis of Vzz; Ru3's d orbitals hold 7.43 electrons, and dxy + dx²−y² − (dxz + dyz)/2 − dz² is +0.01, with z along the axis of Vzz. These counts move charge from anions to cations, so they compare only between sites with like neighbours, and to about 0.03 electron. A positive imbalance makes Vzz more positive, but uneven p orbitals, which aren't counted, often outweigh it.", "The remaining notes are on the crystal's structure and ground state.", "The magnetic order is undecided, since the lowest states are too close to rank with confidence. DFT often gives a metal weak moments that the real one lacks, so this one's may not be real."]}, "run_times": {"this_property": ["r²SCAN single point with electric field gradients, 2 runs (10 atoms, spin-polarised): 50 s (1,176 k-points) and 86 s (2,352 k-points) on 16 vCPUs (AMD EPYC).", "r²SCAN single point (10 atoms, 484 k-points, spin-polarised): 95 s on 4 vCPUs (AMD EPYC).", "Together these used 43 vCPU-minutes."]}}